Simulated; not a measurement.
{"formula": "Y2GeSi2", "space_group": "Immm", "property": "optical response and colour of a metal", "method": {"name": "r²SCAN", "program": "dft", "known_error": "In our tests on 21 metals, its reflectance near 633 nm missed the measured one by 4 percentage points in the median, but by 19 to 28 in copper, TiN and AuAl₂, and in an earlier test by 38 in VN."}, "notes": ["The spectrum is that of independent particles, without local fields or spin–orbit coupling. The free electrons' damping isn't calculated, but taken as 0.1 eV. The transitions between bands are smeared by 0.1 eV, and their lifetimes, which would smooth peaks and dips, are left out.", "A reflectance is a flat surface's at normal incidence, and the colour is that of its mirror reflection in daylight. They and ε are means over polarisations. The film is free-standing and has that mean ε, and the sunlight is AM1.5G. The sphere is far smaller than the wavelength, and a value for a range is a mean over photon energy.", "The lowest plasmon is taken as the first energy at which ε₁ rises through zero with an ε₂ under 2, or under 5 if that zero is sharp. The strongest peak of energy loss can lie far higher. Over 8 eV ε₁ often grazes zero, so the plasmon can be many eV wide, and another zero could have counted. Its energy hasn't been tested against measurement."], "structure": {"cell": {"a": 4.017, "b": 6.148, "c": 8.399}, "sites": [["Y", "4i", 0, 0, 0.2752], ["Ge", "2b", 0, 0.5, 0.5], ["Si", "4g", 0, 0.3063, 0]], "relaxed_in": "r²SCAN", "starting_structure": "a calculated one from the Alexandria database"}, "values": {"unscreened_plasma_energy_of_free_electrons_eV": 3.87, "least_unscreened_plasma_energy_over_polarisations_eV": 3.16, "polarisation_of_plasmon_and_onset": "along b", "lowest_plasmon_eV": 15.2, "interband_onset_eV": null, "reflectance_percent": {"450 nm": 56, "550 nm": 58, "633 nm": 57, "650 nm": 57}, "permittivity_at_633_nm": {"ε1": -0.29, "ε2": 22}, "interband_ε2": {"0.5 eV": 50, "0.75 eV": 39, "1 eV": 36, "1.25 eV": 32, "1.5 eV": 29, "2 eV": 22, "3 eV": 14, "5 eV": 11}, "plasmonic_quality_−ε1/ε2_at_633_nm": 0.01, "colour_CIELAB": {"L*": 80, "a*": -1, "b*": 2, "C*": 2}, "sunlight_absorbed_by_an_opaque_piece_percent": 42, "daylight_through_a_10_nm_film_percent": 21, "width_of_hyperbolic_range_eV": 0.0, "absorption_of_a_small_sphere_in_water_um2_per_um3": {"400 to 700 nm": 13, "700 to 1350 nm": 4.2}, "mean_interband_ε2_from_800_to_2500_nm": 36}, "ground_state": {"method": "r²SCAN", "program": "dft", "energy_above_hull_meV_per_atom": 49, "magnetic_order": "none"}, "notes_on_the_results": {"notes": ["The free electrons' plasma energy is 3.87 eV (3.4 along a, 4.8 along b and 3.2 along c). The plasmon is given for light polarised along b, where the crystal conducts best. With the transitions between bands, the lowest plasmon lies at 15.20 eV, where that polarisation's ε₁ rises through zero and ε₂, with the free electrons' part, is 0.17.", "For light polarised along b, the ε₂ of the transitions between bands is already over 1 at 0.3 eV, the lowest energy that is looked at, so no onset is given. A clear window, in which it stays under 1 just above the plasmon, is looked for only where the plasmon lies under 5 eV.", "At 633 nm, by axis, ε is 8.7 + 25i along a, −17 + 27i along b and 7.9 + 16i along c. Depending on the polarisation, it reflects 53% along a, 72% along b and 45% along c, a contrast of 27 points.", "The absorption of a small sphere of it in water has no strong, clear peak between 0.5 and 5 eV, but rises to 49 μm² per μm³ by 5 eV. The sphere's plasmon needs ε₁ near −3.5 and a small ε₂.", "From 0.70 eV to 5.18 eV, ε₁ is negative for one polarisation and positive for another. But to count as hyperbolic it has to be larger in size than ε₂ in both, and no such range is 0.05 eV wide. Within that stretch it comes nearest at 1.72 eV, where ε is 6.1 + 25i along a, −22 + 40i along b and 10 + 19i along c."]}, "run_times": {"this_property": ["r²SCAN single point with independent-particle optics (5 atoms, 576 k-points, 288-point k-mesh for the optics, 64 bands, k·p interpolation between the k-points): 37 s on 4 vCPUs (Intel Xeon)."]}}